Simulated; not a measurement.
{"formula": "MnSn2SbTe5", "space_group": "Cmc2_1", "property": "effective masses", "method": {"name": "r²SCAN+rVV10 without spin–orbit coupling or phonons, as the bare bands' conductivity masses, averaged over each edge's carriers at 300 K", "program": "The DFT code and BoltzTraP2 26.3.1", "known_error": "Our tests don't cover masses that fail their checks, or that are from a gap under 0.1 eV."}, "notes": ["Carrier masses, by BoltzTraP2 on the DFT code's bands in r²SCAN+rVV10 without spin–orbit coupling, whose gap is 0.09 eV. They are averaged over the carriers in all of a band edge's valleys at 300 K, with one relaxation time, and over magnetic domains. The figures in these notes are only a guide, and aren't given as values.", "The remaining notes are on the crystal's structure and ground state.", "r²SCAN+rVV10 can choose the wrong magnetic order, or give one to a crystal that really has none."], "caution": "Some of these results are doubtful; see the notes after them.", "structure": {"cell": {"a": 4.241, "b": 19.151, "c": 13.777}, "sites": [["Mn", "4a", 0, 0.0342, 0], ["Sn", "4a", 0, 0.3715, 0.0975], ["Sn", "4a", 0, 0.3886, 0.752], ["Sb", "4a", 0, 0.2835, 0.435], ["Te", "4a", 0, 0.0312, 0.6711], ["Te", "4a", 0, 0.0976, 0.424], ["Te", "4a", 0, 0.1569, 0.096], ["Te", "4a", 0, 0.2344, 0.7872], ["Te", "4a", 0, 0.4272, 0.3895]], "relaxed_in": "r²SCAN+rVV10", "starting_structure": "a calculated one from the Alexandria database"}, "values": {"electron_mass_mₑ": null, "hole_mass_mₑ": null}, "ground_state": {"method": "r²SCAN+rVV10", "program": "dft", "energy_above_hull_meV_per_atom": 77, "magnetic_order": "antiferromagnetic"}, "notes_on_the_results": {"notes": ["Electrons: 0.20 mₑ along c, 0.40 along a and 0.53 along b, with a harmonic mean of 0.32. Their density-of-states mass, with all bands and valleys, is 0.46 mₑ. At the edge's own wavevector, the next band of its spin lies 0.50 eV higher. Among the states within 0.1 eV of the edge, that vertical distance falls to about 0.27 eV.", "Holes: 0.61 mₑ along a, 0.81 along b and 1.42 along c, with a harmonic mean of 0.83. Their density-of-states mass, with all bands and valleys, is 1.46 mₑ. At the edge's own wavevector, the next band of its spin lies 0.19 eV lower. Among the states within 0.1 eV of the edge, that vertical distance falls to zero.", "The magnetic cell is twice as large as the crystal's primitive cell. That folds the bands, so the next band can be the same one, brought from another wavevector.", "With a gap under 0.1 eV the masses are unsure, since a slight error in the levels could close it, or change a light mass greatly.", "The remaining notes are on the crystal's structure and ground state.", "Calculated moments can open a gap as narrow as this crystal's in one that is really a metal, as r²SCAN's do in TaSe₂, though a real gap may also be wider."]}, "run_times": {"this_property": ["r²SCAN+rVV10 single point with band energies, 9 runs (36 atoms, 96 k-points, spin-polarised): from 2.0 min (bands at 2 k-points) to 28 min (bands at 262 k-points) on 16 vCPUs, summing to 89 min.", "BoltzTraP2, band interpolation and Boltzmann transport (36 atoms, 16 bands, 642 irreducible k-points): 8 s on 4 vCPUs (Intel Xeon).", "Together these used 24 vCPU-hours."]}}